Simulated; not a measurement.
{"formula": "Sc4CuS2", "space_group": "Cmcm", "property": "optical response and colour of a metal", "method": {"name": "r²SCAN", "program": "dft", "known_error": "In our tests on 21 metals, its reflectance near 633 nm missed the measured one by 4 percentage points in the median, but by 19 to 28 in copper, TiN and AuAl₂, and in an earlier test by 38 in VN."}, "notes": ["The spectrum is that of independent particles, without local fields or spin–orbit coupling. The free electrons' damping isn't calculated, but taken as 0.1 eV. The transitions between bands are smeared by 0.1 eV, and their lifetimes, which would smooth peaks and dips, are left out.", "A reflectance is a flat surface's at normal incidence, and the colour is that of its mirror reflection in daylight. They and ε are means over polarisations. The film is free-standing and has that mean ε, and the sunlight is AM1.5G. The sphere is far smaller than the wavelength, and a value for a range is a mean over photon energy.", "The lowest plasmon is taken as the first energy at which ε₁ rises through zero with an ε₂ under 2, or under 5 if that zero is sharp. The strongest peak of energy loss can lie far higher. Over 8 eV ε₁ often grazes zero, so the plasmon can be many eV wide, and another zero could have counted. Its energy hasn't been tested against measurement."], "structure": {"cell": {"a": 3.607, "b": 11.825, "c": 12.556}, "sites": [["Sc", "4a", 0, 0, 0], ["Sc", "4c", 0, 0.4445, 0.25], ["Sc", "8f", 0, 0.276, 0.6238], ["Cu", "4c", 0, 0.1119, 0.25], ["S", "8f", 0, 0.3627, 0.0612]], "relaxed_in": "r²SCAN", "starting_structure": "a calculated one from the Alexandria database"}, "values": {"unscreened_plasma_energy_of_free_electrons_eV": 2.29, "least_unscreened_plasma_energy_over_polarisations_eV": 1.69, "polarisation_of_plasmon_and_onset": "along a", "lowest_plasmon_eV": 13.14, "interband_onset_eV": null, "reflectance_percent": {"450 nm": 34, "550 nm": 41, "633 nm": 46, "650 nm": 47}, "permittivity_at_633_nm": {"ε1": -0.96, "ε2": 11}, "interband_ε2": {"0.5 eV": 45, "0.75 eV": 34, "1 eV": 31, "1.25 eV": 22, "1.5 eV": 17, "2 eV": 11, "3 eV": 7.3, "5 eV": 6.6}, "plasmonic_quality_−ε1/ε2_at_633_nm": 0.09, "colour_CIELAB": {"L*": 71, "a*": 2, "b*": 9, "C*": 9}, "sunlight_absorbed_by_an_opaque_piece_percent": 50, "daylight_through_a_10_nm_film_percent": 43, "width_of_hyperbolic_range_eV": 0.0, "absorption_of_a_small_sphere_in_water_um2_per_um3": {"400 to 700 nm": 24, "700 to 1350 nm": 7.7}, "mean_interband_ε2_from_800_to_2500_nm": 29}, "ground_state": {"method": "r²SCAN", "program": "dft", "energy_above_hull_meV_per_atom": 14, "magnetic_order": "none"}, "notes_on_the_results": {"notes": ["The free electrons' plasma energy is 2.29 eV (3.1 along a, 1.7 along b and 1.7 along c). The plasmon is given for light polarised along a, where the crystal conducts best. That polarisation's ε₁ first rises through zero at 2.73 eV, but with an ε₂ of 6.8 that is too damped to count as a plasmon. The lowest zero that is sharp, or has little loss, is the plasmon at 13.14 eV.", "For light polarised along a, the ε₂ of the transitions between bands is already over 1 at 0.3 eV, the lowest energy that is looked at, so no onset is given. A clear window, in which it stays under 1 just above the plasmon, is looked for only where the plasmon lies under 5 eV.", "At 633 nm, by axis, ε is −1.9 + 12i along a, −1.4 + 8.8i along b and 0.44 + 13i along c. Depending on the polarisation, it reflects 49% along a, 44% along b and 46% along c, a contrast of 5 points.", "The absorption of a small sphere of it in water has no strong, clear peak between 0.5 and 5 eV, but rises to 57 μm² per μm³ by 5 eV. The sphere's plasmon needs ε₁ near −3.5 and a small ε₂.", "From 6.33 eV to 7.91 eV, ε₁ is negative for one polarisation and positive for another, and that is the widest of several such stretches. But to count as hyperbolic it has to be larger in size than ε₂ in both, and no such range is 0.05 eV wide. Within that stretch it comes nearest at 7.00 eV, where ε is −0.80 + 4.6i along a, −0.09 + 4.5i along b and 0.97 + 5.2i along c."]}, "run_times": {"this_property": ["r²SCAN single point with independent-particle optics (14 atoms, 240 k-points, 120-point k-mesh for the optics, 195 bands, k·p interpolation between the k-points): 2.9 min on 4 vCPUs (AMD EPYC)."]}}